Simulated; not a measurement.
{"property": "core-level binding energies and their shifts (XPS)", "surface": "bare Cu(100)", "species": "Cl (chlorine atom), adsorbed whole. It is bonded to 4 Cu of the surface.", "structure_from": "r²SCAN+rVV10 in our DFT code relaxed it, after a search with a learned potential. It's the lowest structure found in which the adsorbate stays whole, and its reactions, which may lead lower, weren't searched for. In that functional it lies at -3.86 eV from the clean slab and the free adsorbate.", "series": ["Core levels after adsorption of single atoms on bare Cu(100), changing the element", "Core levels after adsorption of Cl on bare Cu, changing the face"], "slab": "The slab was cut from the bulk crystal, with 4 atomic layers. The lowest 2 are held at the bulk's places. Here its cell has 64 Cu and Cl in all, on 1.01 nm², which makes 0.99 of the added species per nm².", "definition": "A binding energy is the energy that takes one electron out of that atom's core shell, with the other electrons relaxed and the nuclei held, as in the main line of an X-ray photoelectron spectrum (XPS). It counts from the Fermi level. For a shift from a gas, the clean face's work function is added. A shift is this line less the other, so that a positive one is a higher binding energy. Its initial-state part is the change in the depth of the shell's Kohn–Sham level without a hole, and its final-state part is the rest, which is negative where the hole is better screened. Satellites, multiplets and vibrations are left out.", "method": "Plane-wave PAW DFT in VASP 6.6.1, in r²SCAN, RPBE and PBEsol, all on that one structure, with a cutoff of 450 eV, real-space projectors, Gaussian smearing of 0.15 eV, a shifted 4×4 mesh, and the Coulomb kernel cut off across the vacuum. The PAW files are Cu and Cl_GW. Each energy is the difference of two self-consistent total energies, with and without the hole (ΔSCF). The hole is spherical and has no spin, and the rest of the core is frozen. The runs have no spin. The electron goes to the Fermi level. Our own classical correction, for a charge and its mirror image with the calculated dipole, takes out the repulsion of the hole's periodic images. Charges are Bader's, from critic2, and count the hole's own. They're only a rough guide to a shift, since a hole makes its atom's basin swell, and the border between two atoms of one element moves easily. So a species' gain of Bader electrons overstates what the hole draws from the slab, most of all where its atom is bonded to the surface. A bond here is a distance within about 0.4 Å of the sum of two covalent radii.", "scale": "The calculation gives only differences, so each functional is made to match one measured line of each element, which no shift depends on: Cl 2p3/2 at 207.39 eV in HCl gas (as given by Beach, 1985); Cu 2p3/2 at 932.7 eV from the Fermi level in copper (as given by the X-Ray Data Booklet).", "known_errors": "Our lab check was on faces of metals, clean and with atoms or small molecules. r²SCAN missed 19 measured shifts of the substrate's own top atoms by 0.07 eV on average, or 20% of their mean size (RPBE by 0.06 eV and PBEsol by 0.06 eV), and by 0.1 at most, and had the right sign in 15 of the 15 of 0.2 eV or more. It missed 34 binding energies by 0.20 eV on average, or 0.05% (RPBE by 0.26 eV and PBEsol by 0.27 eV), and by 0.7 at most. In a change of those from one species or surface to another it missed by 0.29 eV, or 23% of the changes' mean size. That met our own marks. On the molecules by which we chose the PAW files, r²SCAN's shifts differed on average from those of all-electron PySCF, whose whole core relaxes, by 0.09 eV for Cl (3%; 7 molecules; 0.03 eV in the final-state part alone) and 0.09 eV for Cu (16%; 3 molecules; 0.10 eV in the final-state part alone). In tests on Al, Cu or Ru, a line moved by 0.02 eV on average and 0.07 at most with the holes twice as far apart, at the same coverage (6 holes, in PBEsol); by 0.01 eV on average and 0.02 at most with a finer k-mesh (6 holes, in PBEsol); by 0.04 eV on average and 0.14 at most with a cutoff of 600 eV and exact projectors (6 holes, in r²SCAN). At the top of a tall species the holes' distance moved one by 0.11 eV. No thicker slab of a metal was tested. No shift of a surface species from a free molecule was checked against measurements, and such a one also has the error of the face's vacuum level. The lines are for this coverage, and include the field of the species in the other cells. In three PBEsol tests outside metals, a quarter of the coverage moved a line by 0.14 to 0.37 eV, or 14 to 27% of the species' change to the vacuum level. A line also depends on its structure: bonds 0.02 Å shorter moved one molecule's Hf 4f by 0.22 eV.", "substrate": {"about": "Its own lines are of a hole in a supercell of 64 atoms of the bulk crystal, at the slab's calculated lattice. The scales' crystals have lattices of their own, so even a pure metal's line can differ a little from the one that sets its scale.", "binding_energy_eV": {"Cu 2p3/2": {"r²SCAN": 932.8, "RPBE": 932.81, "PBEsol": 932.81}}, "clean_face's_work_function_eV": {"r²SCAN": 4.59, "RPBE": 4.37, "PBEsol": 4.68}, "work_function_with_the_species_in_r²SCAN_eV": 4.66}, "lines": [{"line": "Cl 2p3/2", "atom": "Cl1", "which_is": "Cl, bonded to 4 Cu of the surface", "atoms_like_it_with_itself": 1, "bond_lengths_ang": {"surface Cu": [2.45, 2.45, 2.45, 2.45]}, "height_over_the_clean_face's_outermost_heavy_atom_ang": 1.7, "binding_energy_eV": {"r²SCAN": 198.7, "RPBE": 198.74, "PBEsol": 198.75}, "shifts": [{"from": "free HCl's Cl bonded to H", "eV": {"r²SCAN": -4.11, "RPBE": -4.27, "PBEsol": -3.96}, "initial-state_part_in_r²SCAN_eV": 0.29, "final-state_part_in_r²SCAN_eV": -4.4}], "in_r²SCAN": {"bader_charge_without_and_with_the_hole_e": [-0.57, -0.06], "species'_gain_of_bader_electrons_with_the_hole": 0.49, "correction_for_the_hole's_images_already_included_eV": -0.01}}, {"line": "Cu 2p3/2", "atom": "Cu2", "which_is": "surface Cu bonded to 8 Cu, and to Cl of the species", "atoms_like_it_with_itself": 4, "bond_lengths_ang": {"Cu": "2.47 to 2.58", "species Cl": [2.45]}, "height_over_the_clean_face's_outermost_heavy_atom_ang": 0.1, "binding_energy_eV": {"r²SCAN": 932.52, "RPBE": 932.51, "PBEsol": 932.51}, "shifts": [{"from": "the substrate's own line", "eV": {"r²SCAN": -0.29, "RPBE": -0.3, "PBEsol": -0.3}, "initial-state_part_in_r²SCAN_eV": -0.59, "final-state_part_in_r²SCAN_eV": 0.3}], "in_r²SCAN": {"bader_charge_without_and_with_the_hole_e": [0.13, 0.6], "correction_for_the_hole's_images_already_included_eV": 0.0}}], "agreement_of_the_functionals": {"shifts_whose_sign_they_agree_on": 2, "shifts_whose_sign_they_disagree_on": 0, "their_mean_span": "0.16 eV, or 7% of the shifts' mean size"}, "clean_face's_top_atoms'_binding_energies_in_r²SCAN_eV": ["Cu bonded to 8 Cu, 0.0 Å deep: 932.43", "Cu bonded to 12 Cu, 1.7 Å deep: 932.76"], "structure": {"about": "In Å, with z along the outward normal. The atoms with lines are numbered, and the rest of the species and the slab's nearest atoms follow.", "cell_ang": [[10.07, 0.0, 0.0], [0.0, 10.07, 0.0], [0.0, 0.0, 17.0]], "atoms": ["Cl1 0.00 0.00 0.00", "Cu2 1.29 -1.29 -1.64", "Cu -1.29 -1.29 -1.64", "Cu -1.29 1.29 -1.64", "Cu 1.29 1.29 -1.64", "Cu 2.51 -2.51 -3.41", "Cu 3.80 -1.26 -1.70", "Cu 1.26 -3.79 -1.70", "Cu 2.51 0.00 -3.42", "Cu 0.00 -2.50 -3.42", "Cu 0.00 0.00 -3.44", "Cu 3.78 -3.77 -1.69", "Cu 3.79 1.26 -1.70", "Cu -1.26 -3.79 -1.70", "Cu 1.26 -1.26 -5.22"]}, "run_times": ["the ground state of a slab in VASP, in PBEsol and then RPBE and then r²SCAN (65 atoms): 1,437 s on 16 vCPUs (Intel Xeon).", "a core hole of a slab in VASP, in PBEsol and then RPBE and then r²SCAN, 2 runs (65 atoms): 1,035 to 1,426 s each on 16 vCPUs (AMD EPYC)."]}